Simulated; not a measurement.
{"material": "A stack of α-In₂Se₃-type In₂S₃ (fourfold side up), α-In₂Se₃-type In₂S₃ (fourfold side up) and α-In₂Se₃-type In₂S₃ (fourfold side down), from the bottom, stacked as AcBbA BaCcB CaAbC", "series": ["3 layers of α-In₂Se₃-type In₂S₃: the stacking changes"], "method": "Plane-wave PAW DFT in VASP, with static nuclei and a dipole correction, for a free-standing stack. It's relaxed in r²SCAN+rVV10 at 380 eV and 12×12 k-points, and again in each of rev-vdW-DF2, optB86b-vdW and LDA, on that method's own lattice. The lattice is the lone layer's. HSE06-D3(BJ) gives single points on the r²SCAN+rVV10 structures, at 350 eV and 6×6 k-points. Levels are generalised Kohn–Sham ones, on the mesh and the lines of symmetry, or for HSE06 on its mesh and at the main method's edges and valleys. Spin–orbit coupling is left out unless it's named, and starts with spin were tried in r²SCAN+rVV10. Each layer's type of structure is assumed, and it may never have been made in that form. The stacking is chosen, and keeps its threefold symmetry. It needn't be the lowest. Where a gap is closed, or so small that the smearing lets charge cross it, those k-points are too few. So unless a doubt says otherwise, the levels there, and any step and moved electrons, are from single points with 30×30 k-points and a smearing of 0.01 eV. So is the binding energy, while the structures keep the usual settings. The FFT grids are set by hand, so that compared runs share them, and VASP warns wherever one is under its accurate size.", "definitions": "A stacking's letters are its planes' sites from the bottom, with capitals for the anions and a space between layers. Two layers are parallel if the sites run the same way from the first plane of each to its second. The binding energy is against the layers alone on the same lattice, per area of one interface, and a spacing is between the facing planes of atoms. The potential's step is the electrostatic potential in the vacuum above less that below, and so is positive where the dipole points up. An electron's vacuum level is that much higher below than above. The polarisation is the dipole per area, which is ε₀ times the step. The moved electrons are those that cross the middle of a gap as the layers are put together. A rise is null if it's under 60 mV and the bands touch or overlap.", "known_errors": ["Against measurements, r²SCAN+rVV10's mean absolute error, as a share of their mean, is 16% for the steps of BN's and four dichalcogenides' parallel stacks of 2 to 6 layers (chiefly Wang et al., arXiv:2108.07659, and Cao et al., arXiv:2407.20303; 14 values, mostly too low; 18% in changes between like cases, with 13 of 16 the right way; mark met); 0.3% for hexagonal layers' lattice constants, against their bulk crystals' (11 values, mostly too high; 2.2% in changes between like cases, with 53 of 53 the right way; mark met); 1.6% for the distances between layers' middles, against their bulk crystals' (13 values, mostly too high; 3.4% in changes between like cases, with 67 of 67 the right way; mark met). The marks are our own, and were set beforehand.", "r²SCAN+rVV10's steps are 10% off measured ones in bilayers and 20% in thicker stacks, for BN and dichalcogenides. It puts MoS₂'s above those of WS₂, MoSe₂ and WSe₂, where the one study of all four puts it lowest.", "The LDA has no long-range dispersion. Its binding energies in an early sample of bilayers differ from r²SCAN+rVV10's by 34% (144 cases, mostly below, and 50% at worst).", "Band edges and gaps weren't checked against measurements. These methods' gaps, HSE06's included, are usually under a free layer's quasiparticle gap."], "doubts": ["Some of these results are doubtful; see the notes after them."], "layers": [{"layer": "α-In₂Se₃-type In₂S₃ (fourfold side up)", "structure": "of α-In₂Se₃'s type", "r²SCAN+rVV10": {"own_lattice_constant_A": 3.868, "strain_percent": 0.0, "size_of_its_own_step_V": 1.64}}, {"layer": "α-In₂Se₃-type In₂S₃ (fourfold side down)", "structure": "of α-In₂Se₃'s type", "r²SCAN+rVV10": {"own_lattice_constant_A": 3.868, "strain_percent": 0.0, "size_of_its_own_step_V": 1.64}}], "each_layer_against_the_one_below": ["parallel", "antiparallel"], "lattice_constant_A": {"r²SCAN+rVV10": 3.868, "rev-vdW-DF2": 3.891, "optB86b-vdW": 3.882, "LDA": 3.824}, "binding_energy_meV_per_A2": {"r²SCAN+rVV10": 15.75, "LDA": 9.66}, "spacings_from_the_bottom_A": {"r²SCAN+rVV10": [3.03, 3.023], "rev-vdW-DF2": [2.974, 2.954], "optB86b-vdW": [2.975, 2.954], "LDA": [2.852, 2.824]}, "potential's_step_mV": {"r²SCAN+rVV10": 1447.5, "rev-vdW-DF2": 963.7, "optB86b-vdW": 976.9, "LDA": 1060.2, "HSE06-D3(BJ)": 1774.6}, "methods_agree_on_its_sign": "yes", "polarisation_pC_per_m": {"r²SCAN+rVV10": 12.816, "rev-vdW-DF2": 8.533, "optB86b-vdW": 8.65, "LDA": 9.387, "HSE06-D3(BJ)": 15.713}, "rise_of_the_mean_potential_at_the_atoms_from_each_layer_to_the_next_mV": {"r²SCAN+rVV10": [1492.5, null], "rev-vdW-DF2": [1110.7, -129.7], "rev-vdW-DF2 with spin–orbit coupling": [1109.4, -129.9], "optB86b-vdW": [1124.5, -129.4], "LDA": [1209.6, -130.6], "HSE06": [1720.9, 36.6]}, "electrons_moved_up_across_each_gap_1e12_per_cm2": {"r²SCAN+rVV10": [4.1, 1.44]}, "note_on_the_edges": "In r²SCAN+rVV10, rev-vdW-DF2, rev-vdW-DF2 with spin–orbit coupling, optB86b-vdW and LDA the filled and empty bands cross or nearly touch, so there is little or no gap.", "gap_eV": {"HSE06": 0.108}, "valence_and_conduction_edges_against_the_vacuum_above_eV": {"HSE06": [-5.978, -5.87]}, "their_places": {"HSE06": ["0.25 of the way from Γ to M, with 100%, 0% and 0% on the layers from the bottom", "Γ, with 2%, 45% and 54% on the layers from the bottom"]}, "r²SCAN+rVV10_structure": {"cell_A": [[3.3495, -1.9338, 0.0], [3.3495, 1.9338, 0.0], [0.0, 0.0, 40.0]], "fractional_positions": {"S": "0.0000 0.0000 0.1860; 0.3333 0.3333 0.2568; 0.0000 0.0000 0.3448; 0.3333 0.3333 0.4206; 0.6667 0.6667 0.4913; 0.3333 0.3333 0.5794; 0.6667 0.6667 0.6550; 0.0000 0.0000 0.7432; 0.6667 0.6667 0.8140", "In": "0.6667 0.6667 0.2161; 0.3333 0.3333 0.3164; 0.0000 0.0000 0.4507; 0.6667 0.6667 0.5509; 0.0000 0.0000 0.6836; 0.3333 0.3333 0.7839"}}, "notes_on_the_results": {"doubts": ["In r²SCAN+rVV10, rev-vdW-DF2, rev-vdW-DF2 with spin–orbit coupling, optB86b-vdW, LDA and HSE06 the gap of the stack is under 0.15 eV, or closed (bands that overlap can show as a negative gap, or as a small positive one). So small a gap is rough, since the k-mesh and the smearing can move it by a few hundredths of an eV or more."]}, "run_times": ["r²SCAN+rVV10 relaxation in VASP, 3 runs (5 atoms): 181 to 215 s each on 8 vCPUs (AMD EPYC).", "r²SCAN+rVV10 relaxation in VASP (15 atoms): 2,021 s on 16 vCPUs (AMD EPYC).", "r²SCAN+rVV10 single point and bands in VASP, 2 runs (15 atoms): 872 to 1,973 s each on 32 vCPUs (AMD EPYC).", "r²SCAN+rVV10 single points in VASP (5 atoms): 160 s on 32 vCPUs (AMD EPYC).", "rev-vdW-DF2 relaxation in VASP, 3 runs (5 to 15 atoms): 152 to 1,276 s each on 8 vCPUs (AMD EPYC).", "rev-vdW-DF2 single point and bands in VASP (15 atoms): 437 s on 16 vCPUs (AMD EPYC).", "rev-vdW-DF2 single point and bands with spin–orbit coupling in VASP, 2 runs (15 atoms): 2,161 to 6,283 s each on 32 vCPUs (AMD EPYC, Intel Xeon).", "rev-vdW-DF2 single point and bands in VASP (15 atoms): 715 s on 32 vCPUs (AMD EPYC).", "rev-vdW-DF2 single points in VASP (5 atoms): 64 s on 16 vCPUs (AMD EPYC).", "optB86b-vdW relaxation in VASP, 3 runs (5 to 15 atoms): 141 to 982 s each on 8 vCPUs (AMD EPYC).", "optB86b-vdW single point and bands in VASP (15 atoms): 223 s on 16 vCPUs (AMD EPYC).", "optB86b-vdW single point and bands in VASP (15 atoms): 920 s on 32 vCPUs (Intel Xeon).", "optB86b-vdW single points in VASP (5 atoms): 153 s on 16 vCPUs (Intel Xeon).", "LDA relaxation in VASP, 3 runs (5 to 15 atoms): 60 to 821 s each on 8 vCPUs (AMD EPYC, Intel Xeon).", "LDA single point and bands in VASP (15 atoms): 432 s on 16 vCPUs (AMD EPYC).", "LDA single point and bands in VASP (15 atoms): 625 s on 32 vCPUs (AMD EPYC).", "LDA single points in VASP (5 atoms): 129 s on 16 vCPUs (Intel Xeon).", "r²SCAN+rVV10 single points with spin in VASP (15 atoms): 1,721 s on 16 vCPUs (AMD EPYC).", "r²SCAN+rVV10 single points of the layers, together and alone, in VASP (15 atoms): 1,768 s on 32 vCPUs (AMD EPYC).", "HSE06-D3(BJ) single point in VASP (15 atoms): 3,892 s on 32 vCPUs (AMD EPYC)."]}